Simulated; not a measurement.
{"formula": "NiPd5", "space_group": "R32", "property": "plasma frequency and Fermi velocity", "method": {"name": "r²SCAN", "program": "The DFT code and BoltzTraP2 26.3.1", "known_error": "In our tests on 28 metals, its plasma frequencies missed the measured ones by 13% in the median and were mostly too high, most of all in the magnets Fe and FeSn, at 1.7 and 2.6 times the measured."}, "notes": ["The sums over the Fermi surface are at 300 K, without spin–orbit coupling. The plasma frequency is Drude's, unscreened. All electrons are taken to have one mean free path λ, which isn't calculated. Correlations that make electrons heavier are left out.", "These are the figures of the magnetic order that is given, and can change much with that order.", "The remaining notes are on the crystal's structure and ground state.", "r²SCAN can give a metal moments that are too large, or that the real one lacks, and can choose the wrong order."], "caution": "Some of these results are doubtful; see the notes after them.", "structure": {"cell": {"a": 4.712, "c": 13.576}, "sites": [["Ni", "3a", 0, 0, 0], ["Pd", "6c", 0, 0, 0.333], ["Pd", "9e", 0.3352, 0, 0.5]], "relaxed_in": "r²SCAN", "starting_structure": "a calculated one from the Alexandria database"}, "values": {"plasma_frequency_eV": 4.75, "rms_fermi_velocity_1e5_m_per_s": 3.44, "resistivity_times_mean_free_path_1e-16_ohm_m2": 10.1, "lowest_plasma_frequency_eV": 4.46, "highest_plasma_frequency_eV": 4.88, "resistivity_times_mean_free_path_along_best_axis_1e-16_ohm_m2": 9.63, "resistivity_times_mean_free_path_along_worst_axis_1e-16_ohm_m2": 11.1, "spin_polarisation_of_current_percent": 34}, "ground_state": {"method": "r²SCAN", "program": "dft", "energy_above_hull_meV_per_atom": 53, "magnetic_order": "ferromagnetic"}, "notes_on_the_results": {"notes": ["The plasma frequency is 4.88 eV in the ab plane and 4.46 along c, with a root mean square of 4.75.", "The resistivity times λ is 9.63 × 10⁻¹⁶ Ω m² in the ab plane and 11.1 along c, with a harmonic mean of 10.1.", "The mean plasma frequency is 3.88 eV for the majority spin and 2.73 eV for the minority spin, which add in squares. In these sums the two spins have 0.14 and 0.92 states per eV and atom, with root-mean-square velocities of 7.75 and 2.12 × 10⁵ m/s. With one relaxation time, the current's spin polarisation is 34%, in favour of the majority spin.", "A check of the slopes at some points suggests that the interpolation makes the plasma frequency about 3% too low.", "The remaining notes are on the crystal's structure and ground state.", "Another structure of this formula, one from Alexandria in space group P4/mmm, lies 49 meV per atom below the crystal.", "In its magnetic order, a distortion strains the crystal by up to 0.6% and shifts atoms by up to 0.02 Å, which is averaged out in the structure that is given.", "The search for the ground state has two passes, and its times and messages cover both. That descent is used where it ends clearly lower. The competing phases had no such descent, so a magnetic one may have a lower state too, which would raise the crystal against it.", "The filling of the orbitals can lower the symmetry, and so split sites and k-points that would be equivalent. The space group, polarity and names of k-points here are those of the structure with any slight distortion averaged out. To within 0.01 Å, the relaxed atoms themselves have the space group C2."]}, "run_times": {"this_property": ["r²SCAN single point with band energies, 43 runs (6 atoms, 1,080 k-points, spin-polarised): from 2.8 min (bands at 319 k-points) to 5.1 min (bands at 576 k-points) on 4 vCPUs (Intel Xeon), summing to 2.6 h.", "BoltzTraP2, band interpolation and Boltzmann transport, 3 runs (6 atoms): from 38 s (14 bands, 251 irreducible k-points) to 63 s (15 bands, 1,791 irreducible k-points) on 4 vCPUs, summing to 2.4 min.", "BoltzTraP2, band interpolation and Boltzmann transport (6 atoms, 15 bands, 5,083 irreducible k-points): 69 s on 32 vCPUs (AMD EPYC).", "BoltzTraP2, band interpolation and Boltzmann transport, out of memory (6 atoms, 15 bands, 14,394 irreducible k-points): 2 s on 32 vCPUs (AMD EPYC).", "Together these used 11 vCPU-hours."]}}